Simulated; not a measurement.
{"series": "A molecule breaks one of a surface atom's bonds (the proton's relay: none; the surface: Si₀.₅Ge₀.₅(100)-(2×1), with one F on each dimer atom; the site: 4; the bond: to *GeF (a dimer bond); the atom's end groups: F; the atom's bonds to the solid: 3)", "what_changes": "the etchant", "about": "These values are gathered from the members' own records, and the series may have further members that aren't given here. A pair of members is compared in the methods that have both. The methods disagree on it if two put it in opposite orders, each by more than any stated margin, and it's otherwise too close to tell if one is within that margin. Signs are counted likewise. A percentage is null where the mean size is within the margin. Agreement between methods doesn't show that they're right.", "quantities": [{"quantity": "the adsorption energy, in eV", "methods_and_checks": ["Plane-wave PAW DFT on slabs in the DFT code, with no zero-point terms. A learned potential proposed the structures, r²SCAN+rVV10 converged them, and any other method is a single point on those. Where 17 saddles from the same search were set against experiments, mostly for small molecules on silicon and metals, r²SCAN+rVV10's energy from the gas was off by 0.38 eV on average (70% of their mean size), and too low in 16. Against seven measured activation energies of eliminations from silanes, halodisilanes and germanes in the gas, r²SCAN+rVV10 with zero-point terms was off by 0.18 eV on average (8%), and missed our mark on the changes between like reactions (0.28 eV off, or about 100% of their mean size). On those molecules ωB97M-V (7%) and CCSD(T) (5%) met our marks. The highest step of one atom's removal didn't predict the measured activation energies of eight whole etches of Si and SiO₂, and missed our mark. Three of those, all by halogens or their atoms, had a stage for which no path to a stable product was found, and the other five were off by 0.8 eV on average (about 80%). RPBE has no dispersion term, so can put a state that dispersion binds, as it does a large adsorbed molecule, far too high. The methods' agreement is therefore also counted without it."], "members": [{"member": "F₂", "note": "Its own record lists a doubt. A search for the etchant's first reaction there has a record of its own.", "r²SCAN+rVV10": -0.29, "HSE06-D3(BJ)": -0.06, "rev-vdW-DF2": -0.2, "RPBE": 0.15}, {"member": "HF", "note": "Its own record lists a doubt.", "r²SCAN+rVV10": -0.58, "HSE06-D3(BJ)": -0.47, "rev-vdW-DF2": -0.49, "RPBE": -0.12, "ωB97M-V": -0.57}], "agreement": {"margin": 0.03, "all methods but RPBE": {"on_each_member's_sign": {"agree": 2, "disagree": 0}, "on_each_pair's_order": {"agree": 1, "disagree": 0}}, "all methods": {"on_each_member's_sign": {"agree": 1, "disagree": 1}, "on_each_pair's_order": {"agree": 1, "disagree": 0}}, "HSE06-D3(BJ) against r²SCAN+rVV10": {"on_each_member's_sign": {"agree": 2, "disagree": 0}, "on_each_pair's_order": {"agree": 1, "disagree": 0}, "mean_difference": 0.17, "mean_absolute_difference_as_percent_of_the_mean_size": 39.1, "mean_absolute_difference_in_changes_between_members_as_percent_of_their_mean_size": 41.4}, "rev-vdW-DF2 against r²SCAN+rVV10": {"on_each_member's_sign": {"agree": 2, "disagree": 0}, "on_each_pair's_order": {"agree": 1, "disagree": 0}, "mean_difference": 0.09, "mean_absolute_difference_as_percent_of_the_mean_size": 20.7, "mean_absolute_difference_in_changes_between_members_as_percent_of_their_mean_size": 0.0}, "RPBE against r²SCAN+rVV10": {"on_each_member's_sign": {"agree": 1, "disagree": 1}, "on_each_pair's_order": {"agree": 1, "disagree": 0}, "mean_difference": 0.45, "mean_absolute_difference_as_percent_of_the_mean_size": 103.4, "mean_absolute_difference_in_changes_between_members_as_percent_of_their_mean_size": 6.9}}}, {"quantity": "the reaction energy, in eV", "methods_and_checks": ["Plane-wave PAW DFT on slabs in the DFT code, with no zero-point terms. A learned potential proposed the structures, r²SCAN+rVV10 converged them, and any other method is a single point on those. Where 17 saddles from the same search were set against experiments, mostly for small molecules on silicon and metals, r²SCAN+rVV10's energy from the gas was off by 0.38 eV on average (70% of their mean size), and too low in 16. Against seven measured activation energies of eliminations from silanes, halodisilanes and germanes in the gas, r²SCAN+rVV10 with zero-point terms was off by 0.18 eV on average (8%), and missed our mark on the changes between like reactions (0.28 eV off, or about 100% of their mean size). On those molecules ωB97M-V (7%) and CCSD(T) (5%) met our marks. The highest step of one atom's removal didn't predict the measured activation energies of eight whole etches of Si and SiO₂, and missed our mark. Three of those, all by halogens or their atoms, had a stage for which no path to a stable product was found, and the other five were off by 0.8 eV on average (about 80%). RPBE has no dispersion term, so can put a state that dispersion binds, as it does a large adsorbed molecule, far too high. The methods' agreement is therefore also counted without it."], "members": [{"member": "F₂", "note": "Its own record lists a doubt. A search for the etchant's first reaction there has a record of its own.", "r²SCAN+rVV10": -7.71, "HSE06-D3(BJ)": -7.41, "rev-vdW-DF2": -7.2, "RPBE": -6.51, "ωB97M-V": -7.79}, {"member": "HF", "note": "Its own record lists a doubt.", "r²SCAN+rVV10": -1.74, "HSE06-D3(BJ)": -1.46, "rev-vdW-DF2": -1.49, "RPBE": -0.92, "ωB97M-V": -1.81}], "agreement": {"margin": 0.03, "all methods but RPBE": {"on_each_member's_sign": {"agree": 2, "disagree": 0}, "on_each_pair's_order": {"agree": 1, "disagree": 0}}, "all methods": {"on_each_member's_sign": {"agree": 2, "disagree": 0}, "on_each_pair's_order": {"agree": 1, "disagree": 0}}, "HSE06-D3(BJ) against r²SCAN+rVV10": {"on_each_member's_sign": {"agree": 2, "disagree": 0}, "on_each_pair's_order": {"agree": 1, "disagree": 0}, "mean_difference": 0.29, "mean_absolute_difference_as_percent_of_the_mean_size": 6.1, "mean_absolute_difference_in_changes_between_members_as_percent_of_their_mean_size": 0.3}, "rev-vdW-DF2 against r²SCAN+rVV10": {"on_each_member's_sign": {"agree": 2, "disagree": 0}, "on_each_pair's_order": {"agree": 1, "disagree": 0}, "mean_difference": 0.38, "mean_absolute_difference_as_percent_of_the_mean_size": 8.0, "mean_absolute_difference_in_changes_between_members_as_percent_of_their_mean_size": 4.4}, "ωB97M-V against r²SCAN+rVV10": {"on_each_member's_sign": {"agree": 2, "disagree": 0}, "on_each_pair's_order": {"agree": 1, "disagree": 0}, "mean_difference": -0.075, "mean_absolute_difference_as_percent_of_the_mean_size": 1.6, "mean_absolute_difference_in_changes_between_members_as_percent_of_their_mean_size": 0.2}, "RPBE against r²SCAN+rVV10": {"on_each_member's_sign": {"agree": 2, "disagree": 0}, "on_each_pair's_order": {"agree": 1, "disagree": 0}, "mean_difference": 1.01, "mean_absolute_difference_as_percent_of_the_mean_size": 21.4, "mean_absolute_difference_in_changes_between_members_as_percent_of_their_mean_size": 6.4}}}]}